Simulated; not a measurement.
{"formula": "Li(NH3)BH4", "space_group": "Pnma", "property": "lattice thermal conductivity", "of": {"temperature_K": 300}, "method": {"name": "harmonic phonons by finite displacements in r²SCAN+rVV10", "program": "Our DFT code for the forces and phonopy 4.13 for the interpolation, with our own scripts for the force constants and sums", "known_error": "In our tests of r²SCAN, 11 of 136 crystals with a measured structure had an imaginary mode, and in 7 crystals whose lowest mode was at 20i to 73i cm⁻¹, VASP's lay within 9 cm⁻¹ of it."}, "notes": ["Wavevectors q are in the reciprocal axes of the conventional cell.", "The remaining notes are on the crystal's structure and ground state.", "The gap in r²SCAN+rVV10 is typically 20 to 30% too narrow, by our tests."], "caution": "Some of these results are doubtful; see the notes after them.", "structure": {"cell": {"a": 5.673, "b": 4.392, "c": 14.001}, "sites": [["Li", "4c", 0.1235, 0.25, 0.0737], ["B", "4c", 0.0785, 0.25, 0.8998], ["N", "4c", 0.4235, 0.25, 0.15], ["H", "4c", 0.2629, 0.25, 0.9454], ["H", "4c", 0.3876, 0.25, 0.2212], ["H", "4c", 0.408, 0.25, 0.5459], ["H", "8d", 0.0291, 0.0666, 0.3616], ["H", "8d", 0.0714, 0.0261, 0.8487]], "relaxed_in": "r²SCAN+rVV10", "starting_structure": "a calculated one from the Materials Project"}, "values": {"conductivity_W_per_m_K": null}, "ground_state": {"method": "r²SCAN+rVV10", "program": "our DFT code", "energy_above_hull_meV_per_atom": 0, "magnetic_order": "none"}, "notes_on_the_results": {"notes": ["No conductivity was calculated, since the Boltzmann equation needs every phonon to be real.", "There are imaginary modes at 8 of the 8 wavevectors that were calculated. The lowest calculated mode is 99i cm⁻¹ at q = (0, 0, 1/2). It has 95% of its kinetic energy on H. H moves furthest. So the crystal would distort at 0 K, unless zero-point motion prevents it. Heat can make such a structure stable, which harmonic phonons can't show."]}, "run_times": {"this_property": ["Our DFT code, r²SCAN+rVV10 single point, 151 runs: from 7 s (40 atoms, 48 k-points) to 19 s (80 atoms, 24 k-points) on 16 vCPUs (AMD EPYC), summing to 32 min.", "Our DFT code, r²SCAN DFPT permittivity and Born charges with their ground state (40 atoms, 24 k-points, further k-points of its own for the field's response): 15 s on 4 vCPUs (Intel Xeon 6975P-C).", "phonopy, phonon spectrum and thermal properties from given force constants (40 atoms): 10 s on 4 vCPUs (AMD EPYC).", "phonopy, phonon density of states from given force constants (40 atoms): 4 s on 4 vCPUs (AMD EPYC).", "Together these used 8.7 vCPU-hours."]}}